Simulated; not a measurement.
{"formula": "CrH2", "space_group": "I4/mmm", "property": "Bader charges", "method": {"name": "r²SCAN, with Bader's analysis of the density", "program": "our DFT code", "known_error": "In our tests on over 100 crystals, our DFT code's and VASP's mean charges of an element differed by 0.01 e in the median, and by about 0.3 e at most, in perchlorates, where our DFT code's match a calculation with all the electrons."}, "notes": ["A Bader charge is not an oxidation state: in a salt it's usually smaller, and in an alloy it also counts how the atoms share the space.", "Our own script averages the atoms' charges, and gives any maximum of the density on a bond between two like atoms of a non-metal or metalloid to those atoms.", "Electrons between the atoms, as in an electride, count as an atom's unless the density has a maximum there.", "The remaining notes are on the crystal's structure and ground state.", "r²SCAN can give a metal moments that are too large, or that the real one lacks, and can choose the wrong order."], "caution": "The crystal's structure or ground state is in some doubt; see the notes after the results.", "values": {"mean_charges_e": {"Cr": 1.11, "H": -0.56}, "mean_basin_volumes_Å3": {"Cr": 10.0, "H": 5.1}}, "structure": {"cell": {"a": 3.12, "c": 4.142}, "sites": [["Cr", "2a", 0, 0, 0], ["H", "4d", 0, 0.5, 0.25]], "relaxed_in": "r²SCAN", "starting_structure": "a calculated one from the Materials Project"}, "ground_state": {"method": "r²SCAN", "program": "our DFT code", "energy_above_hull_meV_per_atom": 0, "magnetic_order": "antiferromagnetic"}, "notes_on_the_results": {"notes": ["The remaining notes are on the crystal's structure and ground state.", "The crystal's relaxation began in space group Fm-3m with 3 atoms in the primitive cell, and didn't keep that symmetry.", "Against the structure on which the magnetic orders were first compared, the lowest one's relaxation strains the crystal by up to 4.6%."]}, "run_times": {"this_property": ["Our DFT code, r²SCAN single point with Bader charges (6 atoms, 5,324 k-points, spin-polarised): 8 s on 16 vCPUs (AMD EPYC)."]}}